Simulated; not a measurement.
{"title": "Electromigration barriers: the Al vacancy on CuAl2(211)", "crystal": {"formula": "CuAl2", "structure": "θ phase", "space group": "I4/mcm (140)", "r²SCAN conventional cell's edges in Å, and its angles": [6.002, 6.002, 4.799, 90.0, 90.0, 90.0]}, "face": "An ideal cut, bare and relaxed, with no search for a reconstruction or segregation. It has Al outermost. Of this plane's 5 ideal cuts it's the lowest in r²SCAN, at the exact composition. Those cuts are all between whole layers. A face with only part of its top layer wasn't among them, and can be lower.", "method": "Plane-wave PAW DFT, in a periodic slab of 92 atoms, 7.6 Å thick, with its lowest layers held, about 15 Å of vacuum and a dipole correction, at the perfect crystal's lattice at 0 K, with no spin–orbit coupling or zero-point energy. The learned potential PET-MAD proposed the starting structures, and gives none of the values. Structures and vibrations are r²SCAN's, without spin, with 0.25 eV of Gaussian smearing and k-points about 0.20 Å⁻¹ apart. Energies are single points on an interpolated mesh that is twice as fine, extrapolated from 0.15 eV of smearing to none, each with a search for lower electronic and magnetic states at 0.41 Å⁻¹. PBEsol and RPBE take those structures, scaled to their own volumes of the crystal. The smooth cutoff's middle is 450 eV in r²SCAN and 360 eV in the others. The vibrations of form 2, form 3 and the saddle of hop 3 were run separately, in 26 minutes on an H100, and aren't among its listed runs.", "lab_check": "This method missed its lab check. The main method differed from 11 measured barriers of a metal's own adatom, on faces of Al, Cu, Ir, Rh and W, by 22% on average (9 too high), and gave no value for 1 more. Our limit for passing is 20%. Vacancies, formation energies and compounds' faces are unchecked.", "our_tests": "In r²SCAN, on pure metals, larger slabs moved 47 defects' easiest barriers on average by 5% of their mean size (0.29 eV at most, and 8 by over 10%), their formation energies by 10% (0.22 eV, and 22), and 39 activation energies by 4% (0.28 eV, and 7). Denser k-points moved barriers and activation energies by under 1% on average, and δD's prefactor by up to twofold. Compounds' faces weren't tested so. A search can miss a lower form or route. ", "about": "As this defect travels it carries 1 Al atom the other way. A migration barrier is the highest saddle of the lowest route found on which the defect advances without end, over the lowest form that has the same atoms, which needn't lie on that route. How much it carries depends on its number too, so the activation energy adds its formation energy, with atoms taken from or given to the bulk. That is an effective energy at 300 °C, with the chemical potentials that the bulk's single defects set at the exact composition. δD is its number per area in equilibrium, with its vibrations' entropy, times its diffusion coefficient and an atom's volume, on a terrace with no steps or thermal expansion. Neither δD nor the activation energy is given where it forms for under 0.15 eV in this slab, since a face with so cheap a defect wouldn't stay as it was cut. Rates are from classical harmonic transition-state theory, with the forms in equilibrium with each other, and are poor for barriers under about 0.15 eV. All methods use r²SCAN's vibrations of all the free atoms, in which any mode under 0.7 THz counts as that, but for a saddle's unstable one. Diffusion is that of a walk on the listed hops. A hop with no prefactor of its own takes that of r²SCAN's limiting one, and a form with no vibrations of its own takes the entropy of r²SCAN's lowest. The walk's count of parallel paths can be threefold off. The temperatures stand for a working chip, an accelerated test and the hottest step in making its wiring, at zero pressure. The current's force isn't calculated here. Lengths are in Å, volumes in Å³, charges in e and moments in μB. Bader charges are rough, and are left out where the program found their basins unstable.", "search": {"about": "The potential tried hops of near atoms of either element into an empty site, and of two in a chain where one alone fell back. The defect had to stay within about 5 Å across, with at most three further misplaced atoms or empty sites, and no deeper than 1.6 Å. It sought no saddle over 7 eV. r²SCAN screened the likely hops by single points, and refined the lowest routes by climbing-image elastic bands.", "on the potential": {"forms": 23, "elastic bands": 83}, "in r²SCAN": {"single points": 24, "relaxations": 6, "elastic bands": 5}}, "supercell": [[11.0825, -7.5683, 0.0], [8.4187, 7.5683, 0.0], [0.0, 0.0, 23.0]], "top layers of the clean face, in r²SCAN": {"Al": {}, "Cu": {}}, "forms, with energies over each method's lowest": [{"form": 1, "energy, eV": {"r²SCAN": 0.0, "PBEsol": 0.0, "RPBE": 0.0}, "in r²SCAN": {"parts": [{"part": "Al vacancy", "site's depth under the top": 0.3, "neighbours": {"Al": "1 at 2.48, 1 at 2.62, 1 at 2.85, 1 at 2.89, 1 at 2.91, 1 at 2.99, 1 at 3.03, 1 at 3.25", "Cu": "1 at 2.68"}, "neighbours in the perfect cell": {"Cu": "1 at 2.52", "Al": "1 at 2.68, 1 at 2.76, 1 at 2.80, 1 at 2.91, 2 at 2.93, 1 at 3.00, 1 at 3.22"}}], "structure": {"elements, in order": "Al20Cu12Al43Cu16", "positions": [[1.8424, 0.4244, 6.7126], [14.1107, -1.5122, 7.0334], [12.9296, -4.1057, 7.1379], [4.3648, 1.526, 7.4587], [10.4119, -3.6848, 9.0552], [6.7177, 0.4244, 6.7126], [7.9035, 6.0561, 7.0334], [6.7224, 3.4626, 7.1379], [9.2401, 1.526, 7.4587], [15.2872, -3.6848, 9.0552], [11.593, 0.4244, 6.7126], [4.3601, -1.5122, 7.0334], [11.5977, 3.4626, 7.1379], [14.1154, 1.526, 7.4587], [9.08, 3.8835, 9.0552], [16.4683, 0.4244, 6.7126], [9.2354, -1.5122, 7.0334], [8.0543, -4.1057, 7.1379], [10.572, -6.0423, 7.4587], [5.5366, -3.6848, 9.0552], [10.4919, -3.6737, 6.5], [11.6731, -1.9442, 7.6713], [12.8542, -0.2146, 8.8426], [15.3672, -3.6737, 6.5], [16.5484, -1.9442, 7.6713], [17.7295, -0.2146, 8.8426], [9.16, 3.8946, 6.5], [10.3412, 5.6241, 7.6713], [3.1036, -0.2146, 8.8426], [5.6166, -3.6737, 6.5], [6.7978, -1.9442, 7.6713], [7.9789, -0.2146, 8.8426], [12.9653, -5.6318, 9.3549], [10.4272, -0.6226, 9.4326], [12.9502, -2.5836, 9.7266], [12.8117, -0.205, 11.3508], [10.4697, -2.1396, 11.573], [14.1092, -4.7822, 11.7821], [11.7823, -6.6407, 12.176], [11.9538, -4.3778, 13.7438], [11.6262, -1.1492, 13.8824], [14.443, -3.2452, 14.1377], [6.7185, 1.9243, 9.3523], [15.306, -0.6181, 9.4329], [6.731, 4.9832, 9.7426], [17.7082, -0.2231, 11.3595], [15.3242, -2.1658, 11.5747], [7.9079, 2.9031, 11.6054], [5.5766, 0.889, 12.1977], [5.7565, 3.1862, 13.7466], [7.9196, 1.3811, 13.8139], [16.512, -1.1019, 13.8629], [8.2857, 4.258, 14.0739], [11.6154, 1.9164, 9.3341], [9.097, 6.9558, 9.4254], [11.607, 4.9893, 9.7427], [3.0657, -0.2273, 11.4092], [9.1435, 5.4433, 11.5828], [12.793, 2.8648, 11.5969], [10.4409, 0.8971, 12.1592], [10.6508, 3.0925, 13.7423], [12.8092, 1.3417, 13.809], [1.9441, -0.9961, 13.8724], [13.1775, 4.1758, 14.0662], [16.5087, 1.9288, 9.3456], [5.5457, -0.6153, 9.4339], [8.0653, -2.582, 9.7393], [7.9404, -0.2182, 11.3563], [5.5897, -2.1634, 11.557], [9.2819, -4.6616, 11.6206], [15.332, 0.8901, 12.1555], [7.1795, -4.4749, 13.7507], [9.3462, -6.206, 13.8188], [6.766, -1.1168, 13.8673], [9.589, -3.2505, 14.1009], [4.2971, 1.5071, 10.0283], [11.7383, -4.318, 11.1382], [12.9218, -2.5386, 12.2396], [14.0913, -0.7967, 13.5315], [9.1887, 1.5111, 9.9775], [5.4686, 3.235, 11.1844], [6.7133, 5.0207, 12.2706], [7.9246, 6.7627, 13.5581], [14.0871, 1.5143, 9.9723], [10.3672, 3.2309, 11.1452], [11.5685, 4.9638, 12.2777], [4.3942, -0.9333, 13.4908], [10.5424, -6.0569, 9.988], [6.8434, -4.3356, 11.1741], [8.0492, -2.556, 12.2662], [9.2125, -0.7834, 13.5435]]}}}, {"form": 2, "energy, eV": {"r²SCAN": 0.02, "PBEsol": 0.03, "RPBE": 0.01}, "in r²SCAN": {"parts": [{"part": "Al vacancy", "site's depth under the top": 0.0}], "its vibrations' entropy over form 1's, in k": 0.2, "its share of these defects at 300 °C": 0.36}}, {"form": 3, "energy, eV": {"r²SCAN": 0.1, "PBEsol": 0.2, "RPBE": 0.08}, "in r²SCAN": {"parts": [{"part": "Al vacancy", "site's depth under the top": 0.3}], "other atoms far off any site, with that distance": [["Al", 0.68], ["Al", 0.65]], "its vibrations' entropy over form 1's, in k": 1.1, "its share of these defects at 300 °C": 0.18}}, {"form": 4, "energy, eV": {"r²SCAN": 0.19, "PBEsol": 0.2, "RPBE": 0.13}, "in r²SCAN": {"parts": [{"part": "Al vacancy", "site's depth under the top": 0.2}, {"part": "Al on Cu's site", "site's depth under the top": 0.5}, {"part": "Cu on Al's site", "site's depth under the top": 0.0}], "the parts' distances from each other, from an antisite's lattice site": [2.51, 3.61, 2.58]}}], "hops, with energies likewise": [{"hop": 1, "from form": 3, "to form": 2, "moves": ["Al goes 2.27 Å, from Al's site to Al's site"], "saddle, eV": {"r²SCAN": 0.22, "PBEsol": 0.16, "RPBE": 0.16}}, {"hop": 2, "from form": 2, "to form": 3, "moves": ["Al goes 2.85 Å, from Al's site to Al's site", "Al swings aside and back"], "saddle, eV": {"r²SCAN": 0.43, "PBEsol": 0.46}, "r²SCAN Vineyard prefactor from form 1, THz": 21.0}, {"hop": 3, "from form": 1, "to form": 2, "moves": ["Al goes 3.04 Å, from Al's site to Al's site", "Al goes 2.89 Å, from Al's site to Al's site"], "saddle, eV": {"r²SCAN": 0.5, "PBEsol": 0.5, "RPBE": 0.38}, "r²SCAN Vineyard prefactor from form 1, THz": 4.1}, {"hop": 4, "from form": 1, "to form": 2, "moves": ["Al goes 3.13 Å, from Al's site to Al's site", "Al goes 2.74 Å, from Al's site to Al's site"], "saddle, eV": {"r²SCAN": 0.61, "PBEsol": 0.66, "RPBE": 0.52}, "r²SCAN Vineyard prefactor from form 1, THz": 14.0}], "directions": {"along [-111]": {"the hops in one period of r²SCAN's route, each in some orientation and sense": [2, 1], "limiting hop": {"r²SCAN": 2, "PBEsol": 2, "RPBE": 2}, "migration barrier, eV": {"r²SCAN": 0.43, "PBEsol": 0.46}, "activation energy, with its formation, eV": {"r²SCAN": 0.81, "PBEsol": 0.88, "RPBE": 0.77, "spread": "0.11 eV, or 14% of their mean size"}, "rates": {"r²SCAN unstable mode, i THz": 1.5, "r²SCAN Vineyard prefactor from form 1, in the fixed cell, THz": 21.0, "log10 of the passages over one such saddle each way, per second, over the number of defects in the lowest form": {"100 °C": {"r²SCAN": 7.6, "PBEsol": 7.1, "RPBE": 7.7, "spread": 0.6}, "300 °C": {"r²SCAN": 9.6, "PBEsol": 9.3, "RPBE": 9.7, "spread": 0.4}, "400 °C": {"r²SCAN": 10.1, "PBEsol": 9.9, "RPBE": 10.2, "spread": 0.3}}}, "log10 of the defect's own diffusion coefficient at 300 °C, in cm²/s": {"r²SCAN": -5.4, "PBEsol": -5.6, "RPBE": -5.4}, "log10 of δD, in cm³/s": {"100 °C": {"r²SCAN": -20.5, "PBEsol": -21.5, "RPBE": -19.9, "spread": 1.6}, "300 °C": {"r²SCAN": -16.7, "PBEsol": -17.3, "RPBE": -16.3, "spread": 1.0}, "400 °C": {"r²SCAN": -15.6, "PBEsol": -16.1, "RPBE": -15.3, "spread": 0.8}}, "limiting saddle, in r²SCAN": {"moving atoms": [{"element": "Al", "off the straight line": 0.46, "neighbours": {"Cu": "1 at 2.41, 1 at 2.77", "Al": "1 at 2.74, 1 at 2.85, 1 at 2.99, 1 at 3.09"}}, {"element": "Al", "off the straight line": 0.2, "neighbours": {"Al": "1 at 2.72, 1 at 2.74, 1 at 2.79, 1 at 2.85, 1 at 2.99", "Cu": "1 at 2.78, 1 at 2.98, 1 at 3.00, 1 at 3.06"}}], "structure": {"elements, in order": "Al20Cu12Al43Cu16", "positions": [[1.8424, 0.4244, 6.7126], [14.1107, -1.5122, 7.0334], [12.9296, -4.1057, 7.1379], [4.3648, 1.526, 7.4587], [10.4119, -3.6848, 9.0552], [6.7177, 0.4244, 6.7126], [7.9035, 6.0561, 7.0334], [6.7224, 3.4626, 7.1379], [9.2401, 1.526, 7.4587], [15.2872, -3.6848, 9.0552], [11.593, 0.4244, 6.7126], [4.3601, -1.5122, 7.0334], [11.5977, 3.4626, 7.1379], [14.1154, 1.526, 7.4587], [9.08, 3.8835, 9.0552], [16.4683, 0.4244, 6.7126], [9.2354, -1.5122, 7.0334], [8.0543, -4.1057, 7.1379], [10.572, -6.0423, 7.4587], [5.5366, -3.6848, 9.0552], [10.4919, -3.6737, 6.5], [11.6731, -1.9442, 7.6713], [12.8542, -0.2146, 8.8426], [15.3672, -3.6737, 6.5], [16.5484, -1.9442, 7.6713], [17.7295, -0.2146, 8.8426], [9.16, 3.8946, 6.5], [10.3412, 5.6241, 7.6713], [3.1036, -0.2146, 8.8426], [5.6166, -3.6737, 6.5], [6.7978, -1.9442, 7.6713], [7.9789, -0.2146, 8.8426], [12.9454, -5.6368, 9.3536], [10.4212, -0.5713, 9.3782], [12.9369, -2.6104, 9.692], [12.8428, -0.2353, 11.3515], [10.4472, -2.1076, 11.4731], [14.0879, -4.7034, 11.647], [11.7835, -6.6478, 12.067], [13.5571, -3.5909, 14.2114], [3.7119, 1.5434, 13.9328], [11.7146, -1.1267, 13.8864], [6.7428, 1.948, 9.362], [15.3049, -0.6566, 9.4703], [6.7207, 4.9782, 9.7777], [17.7008, -0.2255, 11.3751], [15.3512, -2.1838, 11.6568], [7.9312, 2.9081, 11.6463], [5.7026, 0.8241, 12.0724], [6.0789, 2.9822, 13.7867], [8.2111, 1.249, 13.8023], [16.5506, -1.0584, 13.8963], [8.4498, 4.387, 14.1049], [11.6208, 1.9581, 9.3655], [9.0927, 6.954, 9.4168], [11.6096, 4.997, 9.7725], [3.1269, -0.2025, 11.3657], [9.1416, 5.4764, 11.5855], [12.8125, 2.9077, 11.6499], [10.4899, 0.8856, 12.1944], [10.7296, 3.0516, 13.821], [12.9443, 1.3168, 13.8289], [1.9655, -0.7778, 13.836], [13.1578, 4.2755, 14.1329], [16.4819, 1.9048, 9.3084], [5.5509, -0.6162, 9.4452], [8.0655, -2.6024, 9.7369], [8.0443, -0.3201, 11.3493], [5.6118, -2.1575, 11.5856], [9.2371, -4.7039, 11.5527], [15.3093, 0.8665, 12.1866], [7.0939, -4.4496, 13.7295], [9.2435, -6.1747, 13.847], [6.8383, -1.1834, 13.8884], [10.6101, -3.6795, 13.6893], [4.3194, 1.5316, 9.9799], [11.6717, -4.3303, 11.1995], [12.8885, -2.5462, 12.1455], [14.137, -0.9618, 13.5567], [9.1957, 1.5323, 10.0123], [5.4929, 3.2321, 11.2317], [6.7236, 5.0001, 12.3805], [7.952, 6.8488, 13.5357], [14.0723, 1.5015, 9.9938], [10.3803, 3.2714, 11.2117], [11.5627, 5.0359, 12.3612], [4.4398, -0.807, 13.5352], [10.5225, -6.0524, 9.9528], [6.8447, -4.3393, 11.1364], [8.0864, -2.643, 12.3118], [9.3298, -0.9722, 13.5152]]}}}, "across [-111]": {"the hops in one period of r²SCAN's route, each in some orientation and sense": [4, 3], "limiting hop": {"r²SCAN": 4, "PBEsol": 4, "RPBE": 4}, "migration barrier, eV": {"r²SCAN": 0.61, "PBEsol": 0.66, "RPBE": 0.52, "spread": "0.14 eV, or 23% of their mean size"}, "activation energy, with its formation, eV": {"r²SCAN": 0.99, "PBEsol": 1.08, "RPBE": 0.87, "spread": "0.20 eV, or 21% of their mean size"}, "rates": {"r²SCAN unstable mode, i THz": 2.5, "r²SCAN Vineyard prefactor from form 1, in the fixed cell, THz": 14.0, "log10 of the passages over one such saddle each way, per second, over the number of defects in the lowest form": {"100 °C": {"r²SCAN": 4.9, "PBEsol": 4.3, "RPBE": 6.1, "spread": 1.8}, "300 °C": {"r²SCAN": 7.8, "PBEsol": 7.4, "RPBE": 8.6, "spread": 1.2}, "400 °C": {"r²SCAN": 8.6, "PBEsol": 8.2, "RPBE": 9.2, "spread": 1.0}}}, "log10 of the defect's own diffusion coefficient at 300 °C, in cm²/s": {"r²SCAN": -6.9, "PBEsol": -7.2, "RPBE": -6.2}, "log10 of δD, in cm³/s": {"100 °C": {"r²SCAN": -22.8, "PBEsol": -23.9, "RPBE": -21.2, "spread": 2.7}, "300 °C": {"r²SCAN": -18.2, "PBEsol": -18.9, "RPBE": -17.1, "spread": 1.8}, "400 °C": {"r²SCAN": -17.0, "PBEsol": -17.5, "RPBE": -16.0, "spread": 1.5}}, "limiting saddle, in r²SCAN": {"moving atoms": [{"element": "Al", "neighbours": {"Cu": "1 at 2.41, 1 at 2.71", "Al": "1 at 2.57, 1 at 2.72, 1 at 2.84"}}, {"element": "Al", "off the straight line": 0.41, "neighbours": {"Cu": "1 at 2.52, 1 at 2.71", "Al": "1 at 2.60, 1 at 2.79, 2 at 2.85"}}], "structure": {"elements, in order": "Al20Cu12Al43Cu16", "positions": [[1.8424, 0.4244, 6.7126], [14.1107, -1.5122, 7.0334], [12.9296, -4.1057, 7.1379], [4.3648, 1.526, 7.4587], [10.4119, -3.6848, 9.0552], [6.7177, 0.4244, 6.7126], [7.9035, 6.0561, 7.0334], [6.7224, 3.4626, 7.1379], [9.2401, 1.526, 7.4587], [15.2872, -3.6848, 9.0552], [11.593, 0.4244, 6.7126], [4.3601, -1.5122, 7.0334], [11.5977, 3.4626, 7.1379], [14.1154, 1.526, 7.4587], [9.08, 3.8835, 9.0552], [16.4683, 0.4244, 6.7126], [9.2354, -1.5122, 7.0334], [8.0543, -4.1057, 7.1379], [10.572, -6.0423, 7.4587], [5.5366, -3.6848, 9.0552], [10.4919, -3.6737, 6.5], [11.6731, -1.9442, 7.6713], [12.8542, -0.2146, 8.8426], [15.3672, -3.6737, 6.5], [16.5484, -1.9442, 7.6713], [17.7295, -0.2146, 8.8426], [9.16, 3.8946, 6.5], [10.3412, 5.6241, 7.6713], [3.1036, -0.2146, 8.8426], [5.6166, -3.6737, 6.5], [6.7978, -1.9442, 7.6713], [7.9789, -0.2146, 8.8426], [12.9718, -5.6169, 9.3412], [10.4238, -0.606, 9.4034], [12.9461, -2.5958, 9.761], [12.8696, -0.2506, 11.3661], [10.4795, -2.1191, 11.5201], [14.1399, -4.7353, 11.6848], [11.7685, -6.6817, 11.8951], [12.2784, -4.6951, 13.82], [11.6804, -1.0698, 13.8616], [14.6976, -3.2922, 14.07], [6.7414, 1.9431, 9.3665], [15.2939, -0.6137, 9.4214], [6.7331, 4.9795, 9.7638], [17.6967, -0.2231, 11.3415], [15.3699, -2.1303, 11.5541], [7.939, 2.9161, 11.6624], [5.6057, 0.8779, 12.1842], [6.0631, 3.1509, 13.7713], [8.055, 1.2907, 13.8285], [16.5991, -1.1397, 13.8729], [9.4696, 5.1158, 14.1685], [11.612, 1.9312, 9.3465], [9.0932, 6.9873, 9.3735], [11.5992, 4.9858, 9.7825], [3.1177, -0.2622, 11.3821], [9.15, 5.4822, 11.4935], [12.7846, 2.8837, 11.6187], [10.4616, 0.8478, 12.1506], [10.7642, 2.9168, 13.8362], [12.9842, 1.3475, 13.8464], [2.1134, 0.1775, 13.9503], [13.2416, 4.2355, 14.0726], [16.4717, 1.9213, 9.3202], [5.5469, -0.6064, 9.4316], [8.0665, -2.5895, 9.7417], [7.9706, -0.2546, 11.3644], [5.554, -2.1449, 11.5659], [9.2394, -4.6873, 11.5615], [15.3437, 0.8938, 12.1621], [7.2012, -4.4702, 13.7573], [9.2721, -6.203, 13.8085], [6.7619, -1.1208, 13.8573], [9.8769, -3.4167, 13.9442], [4.3202, 1.518, 10.0213], [11.7124, -4.312, 11.2081], [12.9401, -2.5969, 12.3422], [14.1681, -0.8457, 13.5412], [9.1915, 1.5167, 9.9954], [5.499, 3.2466, 11.242], [6.8274, 5.0384, 12.3215], [7.9953, 6.9016, 13.4905], [14.0651, 1.5183, 9.9853], [10.3679, 3.2238, 11.2023], [11.5027, 4.9663, 12.384], [4.3587, -0.8738, 13.5046], [10.5132, -6.0144, 9.9245], [6.816, -4.322, 11.1737], [8.0599, -2.5956, 12.2921], [9.2642, -0.9031, 13.5385]]}}}}, "for reference, copper's vacancy on (111), calculated alike": {"migration barrier, eV": {"r²SCAN": 0.74, "PBEsol": 0.75, "RPBE": 0.63}, "activation energy, with its formation, eV": {"r²SCAN": 1.61, "PBEsol": 1.68, "RPBE": 1.35}}, "doubts": ["Some of these results are doubtful; see the notes after them."], "notes_on_the_results": {"doubts": ["In r²SCAN the Al adatom on (211) forms for under 0.15 eV, so in equilibrium this face wouldn't stay as it was cut.", "In r²SCAN the Cu adatom on (211) forms for under 0.15 eV, so in equilibrium this face wouldn't stay as it was cut."]}, "run_times": ["r²SCAN relaxation of the crystal, and its stresses in each functional, in the DFT code (6 atoms): 61 s on 16 vCPUs (AMD EPYC).", "r²SCAN relaxation of the clean face in the DFT code (23 atoms): 17 s on 16 vCPUs (AMD EPYC).", "r²SCAN relaxation, 7 runs (91 to 92 atoms): 44 to 144 s each on 16 vCPUs (AMD EPYC, AMD EPYC 9755, AMD EPYC 9R45, Intel Xeon, Intel Xeon 6975P-C).", "r²SCAN single point, with a search for lower electronic states, in the DFT code, 4 runs (91 to 92 atoms): 19 to 39 s each on one H100.", "PBEsol single point, with a search for lower electronic states, in the DFT code, 4 runs (91 to 92 atoms): 11 to 13 s each on one H100.", "RPBE single point, with a search for lower electronic states, in the DFT code, 3 runs (91 to 92 atoms): 18 to 28 s each on one H100.", "r²SCAN vibrations in the DFT code (92 atoms): 133 s on one H100.", "search for forms and paths on a learned potential, 2 runs (91 atoms): 420 to 465 s each on 16 vCPUs (Intel Xeon).", "r²SCAN single points on proposed structures in the DFT code, 4 runs (91 atoms): 206 to 558 s each on 16 vCPUs (Intel Xeon, Intel Xeon 6975P-C).", "r²SCAN climbing-image elastic band in the DFT code, 5 runs (91 atoms): 589 to 1,843 s each on 16 vCPUs (AMD EPYC 9755, Intel Xeon).", "r²SCAN single point, with a search for lower electronic states, in the DFT code, 5 runs (91 atoms): 201 to 409 s each on 16 vCPUs (AMD EPYC, AMD EPYC 9R45, Intel Xeon, Intel Xeon 6975P-C).", "PBEsol single point, with a search for lower electronic states, in the DFT code, 5 runs (91 atoms): 85 to 219 s each on 16 vCPUs (AMD EPYC 9755, Intel Xeon, Intel Xeon 6975P-C).", "RPBE single point, with a search for lower electronic states, in the DFT code, 6 runs (91 atoms): 62 to 150 s each on 16 vCPUs (AMD EPYC, AMD EPYC 9755, Intel Xeon, Intel Xeon 6975P-C, Intel Xeon Platinum 8488C).", "r²SCAN vibrations, for some of the atoms, in the DFT code, 12 runs (91 atoms): 116 to 155 s each on one H100.", "r²SCAN single points on proposed structures in the DFT code (91 atoms): 14 s on one H100."]}